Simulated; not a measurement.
{"formula": "CaNiO3", "space_group": "R-3c", "property": "orbital make-up of the electronic states", "method": {"name": "r²SCAN+U (U = 2.4 eV on Ni), with Löwdin's projections of the states", "program": "our DFT code", "known_error": "In our tests on eleven compounds of Cr to Ni, VASP's U, which acts on other orbitals than our DFT code's, gave the d states 1 to 9 points more of the valence edge, in one made the lowest empty state another band's, and moved the d states' centre up by up to 0.4 eV and the anion's p down by up to 0.6 in the five where those were compared, while another choice of orbitals often changes a share by 10 to 60% of itself."}, "notes": ["Our DFT code projects the states on free atoms' orbitals, made orthogonal by Löwdin's method, and our own script averages over energy, so counts and shares are approximate.", "A shell's centre is the mean energy of the middle 80% of its filled states, over all its element's atoms, and its marks are the means around their 10% and 90% points. Its count includes its share of the bonds, so a formally empty shell has one too.", "What a shell has below the lowest energy that is counted, as in the 2s bands of N, O and F, is left out, so its count can be short.", "Energies are from the Fermi level, and states are counted down to −12 eV. A shell may have gaps between its marks, so its centre is a mean and needn't be a level. Weight in a distant band can pull a mark far out, and the centre too.", "The U lowers the filled states of the shell that it acts on and raises the empty ones, so these figures depend on its size.", "Densities of states are of both spins, and are converged to about 5%, except beside narrow peaks and in dips. Those at the Fermi level are averaged over about 0.1 eV, so beside a steep edge they take in its tail.", "The rest of the states lies in shells that aren't named, such as most elements' outer s, or in no orbital, as between the atoms. Most metals' empty p shells aren't projected on, so their neighbours' counts and shares take in part of that weight.", "The empty d shell of Ca is projected on for the shares, and not for the counts.", "The d shell of Ca is wide enough to take in part of the neighbours' states, so its weight at the Fermi level can be too high.", "The remaining notes are on the crystal's structure and ground state.", "r²SCAN+U can choose the wrong magnetic order, or give one to a crystal that really has none."], "caution": "The crystal's structure or ground state is in some doubt; see the notes after the results.", "values": {"filled_shells": {"Ni 3d": {"electrons_per_atom": 8.0, "centre_eV": -3.72, "lower_mark_eV": -5.5, "upper_mark_eV": -1.0}, "O 2p": {"electrons_per_atom": 5.0, "centre_eV": -2.36, "lower_mark_eV": -5.3, "upper_mark_eV": -0.5}}, "states_at_the_fermi_level_per_eV_per_atom": 0.3, "mean_states_per_eV_per_atom_in_ranges_from_the_fermi_level": {"−1.5 to 0 eV": 1.14, "−0.3 to 0 eV": 0.61, "0 to 0.3 eV": 0.29, "0 to 1.5 eV": 0.16}, "shares_at_the_fermi_level_percent": {"O 2p": 88, "Ni 3d": 8, "Ca 3d": 3, "the rest": 2}, "states_at_the_fermi_level_per_eV_per_atom_of_its_element": {"Ca 3d": 0.04, "Ni 3d": 0.12, "O 2p": 0.45}}, "structure": {"cell": {"a": 5.363, "c": 12.406}, "sites": [["Ca", "6a", 0, 0, 0.25], ["Ni", "6b", 0, 0, 0], ["O", "18e", 0.4284, 0, 0.25]], "relaxed_in": "r²SCAN+U (U = 2.4 eV on Ni)", "starting_structure": "a calculated one from the Alexandria database"}, "ground_state": {"method": "r²SCAN+U", "program": "our DFT code", "energy_above_hull_meV_per_atom": 118, "magnetic_order": "ferrimagnetic"}, "notes_on_the_results": {"notes": ["Within 1.5 eV of the Fermi level the density of states, per eV and atom and averaged over about 0.1 eV, is highest (1.88) at −0.90 eV. It stays above half of that from −1.43 to −0.38 eV. Within 1.5 eV of the Fermi level it is lowest (0.098) at +1.05 eV.", "The remaining notes are on the crystal's structure and ground state.", "Another structure of this formula, one from our own calculations in space group P6_322, lies 107 meV per atom below the crystal.", "The electrons with a U may settle in several states, and this is the lowest that a search found in this cell.", "The crystal comes out as a metal with its U, which suits insulators: a U favours moments, and an order of charges or orbitals that would open a gap can be missed."]}, "run_times": {"this_property": ["Our DFT code, r²SCAN+U single point with density of states, 2 runs (10 atoms, 8×8×8 k-mesh, 15×15×15 k-mesh for the density of states, spin-polarised): 50 to 60 s each on 16 vCPUs (Intel Xeon).", "Of these, the runs added for the analysis of the shells (methods run: r²SCAN+U) used 13 vCPU-minutes.", "Of these, the runs added for the analysis of the Fermi level (methods run: r²SCAN+U) used 16 vCPU-minutes.", "A calculation may also rest on runs that weren't added for it."]}}